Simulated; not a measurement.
{"formula": "Pt2NiGe", "space_group": "Fmmm", "property": "surface energy and work function", "of": {"face": "(1 1 1)", "termination": "Pt, with PtGe at 0.27 Å beneath it as cut"}, "method": {"name": "r²SCAN on a slab", "program": "dft", "known_error": "In our r²SCAN tests, work functions were 0.2 eV too low on average and up to 0.7 (37 faces of 16 crystals), and five elements' mean surface energies within 21% of measurement; compounds' are untested."}, "notes": ["The slab has no spin, so any moment that Ni would take up at the face is left out.", "The surface stress is rough: in our test on one face of a metal, it went from 0.8 to 1.9 N/m with the mesh and the thickness.", "The slab is bare and stoichiometric. A learned potential (PET-OMat) chose its cut and starting positions, from which r²SCAN relaxed it. A reconstruction may have been missed, and no other thickness was tried.", "The values leave out spin–orbit coupling."], "structure": {"cell": {"a": 7.366, "b": 7.679, "c": 7.848}, "sites": [["Pt", "8f", 0.25, 0.25, 0.25], ["Pt", "8g", 0.1964, 0, 0], ["Ni", "8h", 0, 0.3025, 0], ["Ge", "8i", 0, 0, 0.2661]], "relaxed_in": "r²SCAN", "starting_structure": "a calculated one from the Materials Project", "slab": {"atoms": 24, "thickness_A": 13.2, "surface_cell": {"a": 5.32, "b": 5.38, "gamma": 118.3}}}, "values": {"surface_energy_J_per_m2": 1.53, "work_function_eV": 5.2, "tensile_surface_stress_averaged_over_directions_N_per_m": 3.9, "outer_atoms_move_out_from_slab_middle_A": {"Pt": -0.14}}, "ground_state": {"method": "r²SCAN", "program": "dft", "energy_above_hull_meV_per_atom": 16, "magnetic_order": "none"}, "notes_on_the_results": {"notes": ["The cut breaks 15.9 Pt–Ge (2.54 to 2.66 Å), 15.9 Pt–Ni (2.72 to 2.74 Å) and 11.9 Pt–Pt (2.77 to 2.89 Å) bonds per nm², for the two new faces together.", "Another cut of this face gives 1.47 J/m²."]}, "run_times": {"this_property": ["The learned potential PET-OMat, first guess at the structure, which DFT may not use (8 atoms): 12 s on 4 vCPUs (AMD EPYC).", "The learned potential PET-OMat, screening and relaxations of candidate slabs, 3 runs (at most 112 atoms): from 44 s (1 face) to 3.0 min (12 faces) on 16 vCPUs, summing to 4.6 min.", "r²SCAN relaxation in a fixed cell, 6 runs (cell with vacuum): from 23 s (24 atoms, 49 k-points, 4 steps) to 45 s (48 atoms, 25 k-points, 5 steps) on 16 vCPUs, summing to 3.6 min.", "r²SCAN single point, 3 runs: from 97 s (8 atoms, 1,815 k-points) to 2.8 min (24 atoms, 121 k-points, cell with vacuum) on 4 vCPUs (AMD EPYC), summing to 6.6 min.", "r²SCAN single point, 8 runs: from 22 s (8 atoms, 2,057 k-points) to 89 s (48 atoms, 64 k-points, cell with vacuum) on 16 vCPUs (AMD EPYC), summing to 5.6 min.", "Together these used 4.1 vCPU-hours.", "These runs were for 6 cuts of its faces together."]}}